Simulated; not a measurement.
{"formula": "Co3Ga", "space_group": "Immm", "property": "orbital make-up of the electronic states", "method": {"name": "r²SCAN, with Löwdin's projections of the states", "program": "our DFT code", "known_error": "In our tests on 61 crystals, our DFT code and VASP agreed within 0.05 eV on a centre and 1 point on a share nine times in ten, but another choice of orbitals often changes a share by 10 to 60% of itself, and typically moves a centre by 0.1 eV, or by 0.3 for an early metal's d and 0.7 for a metal's p."}, "notes": ["Our DFT code projects the states on free atoms' orbitals, made orthogonal by Löwdin's method, and our own script averages over energy, so counts and shares are approximate.", "A shell's centre is the mean energy of the middle 80% of its filled states, over all its element's atoms, and its marks are the means around their 10% and 90% points. Its count includes its share of the bonds, so a formally empty shell has one too.", "Energies are from the Fermi level, and states are counted down to −12 eV, or −17 for Ga 4s and Ga 4p. A shell may have gaps between its marks, so its centre is a mean and needn't be a level. Weight in a distant band can pull a mark far out, and the centre too.", "Densities of states are of both spins, and are converged to about 5%, except beside narrow peaks and in dips. Those at the Fermi level are averaged over about 0.1 eV, so beside a steep edge they take in its tail.", "The rest of the states lies in shells that aren't named, such as most elements' outer s, or in no orbital, as between the atoms. Most metals' empty p shells aren't projected on, so their neighbours' counts and shares take in part of that weight.", "The remaining notes are on the crystal's structure and ground state.", "r²SCAN puts the magnetic metals Cr, Fe and Co too low in energy beside many of their compounds, so one that has been made can seem unstable, most of all where that element is among its competing phases.", "r²SCAN can give a metal moments that are too large, or that the real one lacks, and can choose the wrong order."], "values": {"filled_shells": {"Co 3d": {"electrons_per_atom": 7.8, "centre_eV": -2.93, "lower_mark_eV": -4.9, "upper_mark_eV": -1.0}, "Ga 4s": {"electrons_per_atom": 1.2, "centre_eV": -7.94, "lower_mark_eV": -10.4, "upper_mark_eV": -3.1}, "Ga 4p": {"electrons_per_atom": 2.7, "centre_eV": -4.49, "lower_mark_eV": -8.0, "upper_mark_eV": -1.4}}, "states_at_the_fermi_level_per_eV_per_atom": 0.6, "mean_states_per_eV_per_atom_in_ranges_from_the_fermi_level": {"−1.5 to 0 eV": 0.68, "−0.3 to 0 eV": 0.58, "0 to 0.3 eV": 0.73, "0 to 1.5 eV": 0.94}, "shares_at_the_fermi_level_percent": {"Co 3d": 82, "Ga 4p": 9, "Ga 4s": 2, "the rest": 7}, "states_at_the_fermi_level_per_eV_per_atom_of_its_element": {"Co 3d": 0.66, "Ga 4s": 0.043, "Ga 4p": 0.21}}, "structure": {"cell": {"a": 2.897, "b": 3.969, "c": 8.017}, "sites": [["Co", "2a", 0, 0, 0], ["Co", "4j", 0.5, 0, 0.2442], ["Ga", "2c", 0.5, 0.5, 0]], "relaxed_in": "r²SCAN", "starting_structure": "a calculated one from the Alexandria database"}, "ground_state": {"method": "r²SCAN", "program": "our DFT code", "energy_above_hull_meV_per_atom": 9, "magnetic_order": "ferromagnetic"}, "notes_on_the_results": {"notes": ["Within 1.5 eV of the Fermi level the density of states, per eV and atom and averaged over about 0.1 eV, is highest (1.26) at +0.55 eV. It stays above half of that from +0.08 to +1.33 eV. Within 1.5 eV of the Fermi level it is lowest (0.43) at the upper end of that range.", "The remaining notes are on the crystal's structure and ground state.", "The crystal's relaxation began in space group Imm2 with 4 atoms in the primitive cell, and ended within 0.03 Å of the higher symmetry of space group Immm."]}, "run_times": {"this_property": ["Our DFT code, r²SCAN single point with density of states (4 atoms, 13×13×13 k-mesh, 24×24×24 k-mesh for the density of states, spin-polarised): 55 s on 16 vCPUs (Intel Xeon)."]}}